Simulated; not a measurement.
{"formula": "TbFeC2", "space_group": "Amm2", "property": "orbital make-up of the electronic states", "method": {"name": "r²SCAN, with Löwdin's projections of the states", "program": "our DFT code", "known_error": "In our tests on 61 crystals, our DFT code and VASP agreed within 0.05 eV on a centre and 1 point on a share nine times in ten, but another choice of orbitals often changes a share by 10 to 60% of itself, and typically moves a centre by 0.1 eV, or by 0.3 for an early metal's d and 0.7 for a metal's p."}, "notes": ["Our DFT code projects the states on free atoms' orbitals, made orthogonal by Löwdin's method, and our own script averages over energy, so counts and shares are approximate.", "A shell's centre is the mean energy of the middle 80% of its filled states, over all its element's atoms, and its marks are the means around their 10% and 90% points. Its count includes its share of the bonds, so a formally empty shell has one too.", "Energies are from the Fermi level, and states are counted down to −12 eV, or −17 for Tb 5d and C 2p. A shell may have gaps between its marks, so its centre is a mean and needn't be a level. Weight in a distant band can pull a mark far out, and the centre too.", "Densities of states are of both spins, and are converged to about 5%, except beside narrow peaks and in dips. Those at the Fermi level are averaged over about 0.1 eV, so beside a steep edge they take in its tail.", "The rest of the states lies in shells that aren't named, such as most elements' outer s, or in no orbital, as between the atoms. Most metals' empty p shells aren't projected on, so their neighbours' counts and shares take in part of that weight.", "The d shell of Tb is wide enough to take in part of the neighbours' states, so its weight in the filled states and at the Fermi level can be too high.", "The remaining notes are on the crystal's structure and ground state.", "Tb is calculated as trivalent, with its 4f electrons held in the core, so their moment and levels are left out. Its PAW file is pslibrary's, regenerated with an added f projector that was set by agreement with VASP.", "r²SCAN puts the magnetic metals Cr, Fe and Co too low in energy beside many of their compounds, so one that has been made can seem unstable, most of all where that element is among its competing phases.", "r²SCAN can give a metal moments that are too large, or that the real one lacks, and can choose the wrong order."], "caution": "The crystal's structure or ground state is in some doubt; see the notes after the results.", "values": {"filled_shells": {"Tb 5d": {"electrons_per_atom": 2.0, "centre_eV": -3.56, "lower_mark_eV": -10.2, "upper_mark_eV": -0.7}, "Fe 3d": {"electrons_per_atom": 6.6, "centre_eV": -2.59, "lower_mark_eV": -5.8, "upper_mark_eV": -0.7}, "C 2p": {"electrons_per_atom": 3.3, "centre_eV": -5.01, "lower_mark_eV": -9.8, "upper_mark_eV": -1.6}}, "states_at_the_fermi_level_per_eV_per_atom": 0.033, "mean_states_per_eV_per_atom_in_ranges_from_the_fermi_level": {"−1.5 to 0 eV": 0.55, "−0.3 to 0 eV": 0.26, "0 to 0.3 eV": 0.091, "0 to 1.5 eV": 0.4}, "shares_at_the_fermi_level_percent": {"Fe 3d": 42, "Tb 5d": 27, "C 2p": 26, "the rest": 6}, "states_at_the_fermi_level_per_eV_per_atom_of_its_element": {"Tb 5d": 0.035, "Fe 3d": 0.055, "C 2p": 0.017}}, "structure": {"cell": {"a": 3.759, "b": 4.521, "c": 5.895}, "sites": [["Tb", "2a", 0, 0, 0], ["Fe", "2b", 0.5, 0, 0.4066], ["C", "4e", 0.5, 0.1561, 0.7166]], "relaxed_in": "r²SCAN", "starting_structure": "a calculated one from the Materials Project"}, "ground_state": {"method": "r²SCAN", "program": "our DFT code", "energy_above_hull_meV_per_atom": 15, "magnetic_order_without_4f_moments": "antiferromagnetic"}, "notes_on_the_results": {"notes": ["Within 1.5 eV of the Fermi level the density of states, per eV and atom and averaged over about 0.1 eV, is highest (0.71) at −0.85 eV. It stays above half of that from −1.83 to −0.23 eV, which reaches beyond those 1.5 eV. Within 1.5 eV of the Fermi level it is lowest (0.029) at +0.05 eV.", "The remaining notes are on the crystal's structure and ground state.", "In its magnetic order, a distortion shifts atoms by up to 0.03 Å, which is averaged out in the structure that is given."]}, "run_times": {"this_property": ["Our DFT code, r²SCAN single point with density of states (16 atoms, 6×6×6 k-mesh, 1,584-point k-mesh for the density of states, spin-polarised): 2.5 min on 16 vCPUs (AMD EPYC)."]}}